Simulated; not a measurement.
{"formula": "Au3GaAl2", "space_group": "P2_1/m", "property": "orbital make-up of the electronic states", "method": {"name": "r²SCAN, with Löwdin's projections of the states", "program": "our DFT code", "known_error": "In our tests on 61 crystals, our DFT code and VASP agreed within 0.05 eV on a centre and 1 point on a share nine times in ten, but another choice of orbitals often changes a share by 10 to 60% of itself, and typically moves a centre by 0.1 eV, or by 0.3 for an early metal's d and 0.7 for a metal's p."}, "notes": ["Our DFT code projects the states on free atoms' orbitals, made orthogonal by Löwdin's method, and our own script averages over energy, so counts and shares are approximate.", "A shell's centre is the mean energy of the middle 80% of its filled states, over all its element's atoms, and its marks are the means around their 10% and 90% points. Its count includes its share of the bonds, so a formally empty shell has one too.", "Energies are from the Fermi level, and states are counted down to −12 eV, or −17 for Ga 4s, Ga 4p and Al 3p. A shell may have gaps between its marks, so its centre is a mean and needn't be a level. Weight in a distant band can pull a mark far out, and the centre too.", "Densities of states are of both spins, and are converged to about 5%, except beside narrow peaks and in dips. Those at the Fermi level are averaged over about 0.1 eV, so beside a steep edge they take in its tail.", "The rest of the states lies in shells that aren't named, such as most elements' outer s, or in no orbital, as between the atoms. Most metals' empty p shells aren't projected on, so their neighbours' counts and shares take in part of that weight.", "These states are calculated without spin–orbit coupling, which would split Au 5d."], "structure": {"cell": {"a": 6.333, "b": 3.385, "c": 9.809, "beta": 100.6}, "sites": [["Au", "2e", 0.0863, 0.25, 0.1567], ["Au", "2e", 0.2949, 0.25, 0.825], ["Au", "2e", 0.3184, 0.25, 0.515], ["Ga", "2e", 0.9607, 0.25, 0.6197], ["Al", "2e", 0.4775, 0.25, 0.2868], ["Al", "2e", 0.6903, 0.25, 0.9639]], "relaxed_in": "r²SCAN", "starting_structure": "a calculated one from the Alexandria database"}, "values": {"filled_shells": {"Au 5d": {"electrons_per_atom": 9.6, "centre_eV": -5.56, "lower_mark_eV": -7.0, "upper_mark_eV": -4.0}, "Ga 4s": {"electrons_per_atom": 1.3, "centre_eV": -6.31, "lower_mark_eV": -9.9, "upper_mark_eV": -1.5}, "Ga 4p": {"electrons_per_atom": 2.2, "centre_eV": -4.01, "lower_mark_eV": -8.5, "upper_mark_eV": -0.6}, "Al 3p": {"electrons_per_atom": 2.2, "centre_eV": -4.39, "lower_mark_eV": -8.5, "upper_mark_eV": -0.8}}, "states_at_the_fermi_level_per_eV_per_atom": 0.23, "mean_states_per_eV_per_atom_in_ranges_from_the_fermi_level": {"−1.5 to 0 eV": 0.3, "−0.3 to 0 eV": 0.26, "0 to 0.3 eV": 0.22, "0 to 1.5 eV": 0.21}, "shares_at_the_fermi_level_percent": {"Al 3p": 34, "Ga 4p": 21, "Au 5d": 12, "Ga 4s": 5, "the rest": 29}, "states_at_the_fermi_level_per_eV_per_atom_of_its_element": {"Au 5d": 0.055, "Ga 4s": 0.063, "Ga 4p": 0.3, "Al 3p": 0.24}}, "ground_state": {"method": "r²SCAN", "program": "our DFT code", "energy_above_hull_meV_per_atom": 7, "magnetic_order": "none"}, "notes_on_the_results": {"notes": ["Within 1.5 eV of the Fermi level the density of states, per eV and atom and averaged over about 0.1 eV, is highest (0.33) at −1.20 eV. Within 1.5 eV of the Fermi level it is lowest (0.16) at +0.75 eV."]}, "run_times": {"this_property": ["Our DFT code, r²SCAN single point with density of states (12 atoms, 264 k-points, 1,463-point k-mesh for the density of states): 47 s on 16 vCPUs (AMD EPYC)."]}}